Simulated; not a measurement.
{"formula": "CoCu3Al4", "space_group": "P4/mmm", "property": "surface energy and work function", "of": {"face": "(1 0 4)", "termination": "CoCu3Al4, with CoCu3Al4 at 2.07 Å beneath it as cut"}, "method": {"name": "r²SCAN on a slab", "program": "dft", "known_error": "In our r²SCAN tests on four faces of Fe and Ni, work functions were 0.25 to 1.0 eV too low, and Fe's mean surface energy matched measurement; other magnets' are untested."}, "notes": ["The slab was started in the crystal's magnetic order, and no other was tried at the face.", "The surface stress is rough: in our test on one face of a metal, it went from 0.8 to 1.9 N/m with the mesh and the thickness.", "The moments are sizes, for each element's outermost atoms, however deep those lie. Each is within a sphere whose radius is about 0.4 of its atom's shortest bond, so a change in that bond at the face changes the value by that alone.", "The cut breaks 24.8 Cu–Al (2.54 to 2.57 Å), 10.3 Al–Al (2.70 to 2.91 Å), 10.3 Cu–Cu (2.91 to 3.01 Å), 8.3 Co–Al (2.46 Å) and 4.1 Co–Cu (2.88 Å) bonds per nm², for the two new faces together.", "The slab is bare and stoichiometric. A learned potential (PET-OMat) chose its cut and starting positions, from which r²SCAN relaxed it. A reconstruction may have been missed, and no other thickness was tried.", "The remaining notes are on the crystal's structure and ground state.", "r²SCAN puts the magnetic metals Cr, Fe and Co too low in energy beside many of their compounds, so one that has been made can seem unstable, most of all where that element is among its competing phases.", "r²SCAN can give a metal moments that are too large, or that the real one lacks, and can choose the wrong order."], "structure": {"cell": {"a": 2.915, "c": 11.791}, "sites": [["Co", "1a", 0, 0, 0], ["Cu", "1b", 0, 0, 0.5], ["Cu", "2g", 0, 0, 0.2444], ["Al", "2h", 0.5, 0.5, 0.1145], ["Al", "2h", 0.5, 0.5, 0.3708]], "relaxed_in": "r²SCAN", "starting_structure": "a calculated one from the Alexandria database", "slab": {"atoms": 96, "thickness_A": 12.4, "surface_cell": {"a": 2.91, "b": 33.16, "gamma": 90.0}}}, "values": {"surface_energy_J_per_m2": 1.32, "work_function_eV": 4.62, "tensile_surface_stress_averaged_over_directions_N_per_m": 3.6, "outer_atoms_move_out_from_slab_middle_A": {"Al": {"least": 0.01, "greatest": 0.15}, "Cu": {"least": -0.06, "greatest": 0.08}, "Co": -0.12}, "moment_within_spheres_of_topmost_atoms_μB": {"Co": 0.99}, "their_moment_within_spheres_in_the_crystal_μB": {"Co": 0.88}}, "ground_state": {"method": "r²SCAN", "program": "dft", "energy_above_hull_meV_per_atom": 21, "magnetic_order": "antiferromagnetic"}, "run_times": {"this_property": ["The learned potential PET-OMat, first guess at the structure, which DFT may not use (16 atoms): 12 s on 4 vCPUs (AMD EPYC).", "The learned potential PET-OMat, screening and relaxations of candidate slabs, 4 runs: from 10 s (at most 130 atoms) to 2.1 min (at most 96 atoms, 12 faces) on 16 vCPUs, summing to 4.2 min.", "r²SCAN relaxation in a fixed cell, 5 runs (spin-polarised, cell with vacuum): from 27 s (16 atoms, 169 k-points, 4 steps) to 11 min (64 atoms, 26 k-points, 6 steps) on 16 vCPUs, summing to 23 min.", "r²SCAN single point, 9 runs (spin-polarised): from 16 s (16 atoms, 1,083 k-points) to 5.0 min (96 atoms, 38 k-points, cell with vacuum) on 16 vCPUs, summing to 17 min.", "Together these used 12 vCPU-hours.", "These runs were for 5 cuts of its faces together."]}}